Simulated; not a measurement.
{"property": "binding of a point defect to a dislocation", "host": "ZnSe", "host_structure": "zinc-blende", "dislocation": "perfect screw dislocation", "burgers_vector": "1/2⟨110⟩, 4.01 Å long", "line": "⟨110⟩", "form": "another bonding, which relaxed from the start 'glide set, reconstructed with a double period'", "defect": "As in place of Se", "series": ["Substitutes for Se, and its vacancy, at the perfect screw dislocation (glide set) in ZnSe, by defect", "As in place of Se at the dislocations of ZnSe, by dislocation"], "definition": "The defect's energy in the perfect crystal less that at its best place found at the core, each over the same cell without it, so that a positive value means attraction. The defect is defined by the atoms added and removed, and may take any shape. The main value has the Fermi level at the middle of each method's own gap, and on each side the charge that HSE06 makes stable there, among those found. The cores' own bands keep their filling.", "cell": "A periodic cell of 576 atoms, 16.0 Å long along the line, has two straight dislocations of opposite sign. Each lies 20 Å from the nearest other, and the cell was strained to cancel its mean stress, except along the line. They were begun undissociated, and the cell is too small for widely split partials. One dislocation takes the defect.", "method": "Plane-wave PAW DFT in our DFT code, at 0 K, with no vibrations or spin–orbit coupling. Every run has a cutoff of 330 eV (the middle of its fade, and below the program's default for many elements), with our DFT code's larger frozen core for Se, and Gaussian smearing of 0.01 eV. r²SCAN relaxed the structures, at its own lattice. The values in HSE06 and a dielectric-dependent r²SCAN hybrid (15.6% exact exchange, which is 1/ε∞ in r²SCAN) are single points on those. Each supercell's energy follows our DFT code's search for lower electronic states, magnetic ones included. The reference is a perfect supercell of 576 atoms with the same length along the line. Forces are under 0.02 eV/Å, at the k-point (¼, ¼, ¼). Charged cells have Kumagai and Oba's correction, with r²SCAN's static permittivity (a mean of 9.5), and the two cells are aligned by the potential at the atoms farthest from the cores. A charge counts only where our own test finds its carriers bound to the defect, and not spread through the cell or along a core. A carrier that only a hybrid's own relaxation would trap is missed.", "search": "At the core the learned potential PET-MAD made 56 relaxations, from unlike sites and from random leaps. At each charge of the main search another learned potential relaxed 36 starts. DFT relaxed 29 structures: the lowest of those and some sites picked for their strain or bonding, and at other charges its own lowest and some with a bond opened. The perfect crystal was searched likewise, with 9 in DFT. At the charge +1 in the perfect crystal, r²SCAN's lowest state is a triplet, but the energy in HSE06 is that of another structure (3 Zn + 1 Se at 2.38–2.55 Å), which in r²SCAN has no net spin and lies 0.31 eV higher.", "known_errors": "This kind of calculation missed its small check against measurements. In Si, r²SCAN binds neutral O 44% and neutral B 90% more strongly than measured, and neutral Au 53% more weakly, though measurements average over sites. A weaker check of sites, mostly against images of nitride alloys, passed with 9 of 10: in eight cases in GaN, AlN and diamond (four from one experiment) r²SCAN puts the solute on the observed side of the core, as its size alone would, and in GaN it picks the dislocation that gathers more Al, but not the one that gathers more Mg. Binding energies in other hosts, and the charge levels, are unchecked. In 15 repeats, a cell with 1.8 times the atoms changed r²SCAN's binding by 0.025 eV (3%) on average, and by up to 0.08 eV (20%) for a charged dopant in GaAs. In 5, a longer line changed it by 0.016 eV (1%) on average. In 29 random cases, two searches from different seeds, one twice as wide and neither with exchanges of atoms, gave main values within 0.05 eV in 25. For a vacancy and an interstitial in SiC they differed by 0.6 and 0.7 eV (19 and 66%). In 6 cases the energy at some charge differed by over 0.1 eV, so the other charges and the levels are less sure. On 67 bindings in 14 semiconductors, r²SCAN in VASP differed by 0.024 eV (2%) on average, and at most by 0.18 eV (43%), for Cu in InP. That leaves out five in which VASP ended in another spin state, and those in which it gave no value. In 58 tests of r²SCAN, PBEsol and RPBE on small cells, these settings gave forces within 0.5% of those at 600 eV with the default cores.", "charge": {"at_the_core": 1, "in_the_perfect_crystal": -1}, "binding_energy_eV": {"r²SCAN": 0.1, "HSE06": 0.42, "dielectric-dependent r²SCAN hybrid": 0.22}, "agreement": "All find attraction. They span 0.32 eV, or 130% of their mean size.", "by_charge": {"+3": {"r²SCAN at the core": "2 Se + 2 Zn at 2.45–2.52 Å, 0.0 μB, but not stable while the clean core is neutral, so the core itself may hold these carriers", "r²SCAN in the perfect crystal": "leaves holes in a band"}, "+2": {"r²SCAN at the core": "1 Se + 3 Zn at 2.43–2.82 Å, 1.0 μB, but not stable while the clean core is neutral, so the core itself may hold these carriers", "r²SCAN in the perfect crystal": "not calculated"}, "+1": {"r²SCAN at the core": "3 Zn + 1 Se at 2.38–2.50 Å, 0.0 μB", "r²SCAN in the perfect crystal": "4 Zn at 2.39–2.46 Å, 2.0 μB", "binding_eV": {"r²SCAN": 1.73, "HSE06": 2.06}}, "0": {"r²SCAN at the core": "4 Zn at 2.42–2.53 Å, 1.0 μB", "r²SCAN in the perfect crystal": "4 Zn at 2.39–2.44 Å, 1.0 μB", "binding_eV": {"r²SCAN": 0.36}}, "−1": {"r²SCAN at the core": "4 Zn at 2.32–2.41 Å, 0.0 μB", "r²SCAN in the perfect crystal": "4 Zn at 2.36 Å, 0.0 μB", "binding_eV": {"r²SCAN": 0.26, "HSE06": 0.28}}}, "charge_levels": {"about": "Transitions between the charges that count, in eV above the perfect crystal's valence edge, so with no shallow, hydrogen-like ones. HSE06 has only the charges that r²SCAN makes stable, or nearly so, in or near its gap, at the core or in the crystal. The core's are given only within the window in which the clean core stays neutral, as judged by the clean array's bands and by opening or forming a bond to trap two carriers, with like trials of one. Here it's narrowed by a deeper trap, which separate runs found by relaxing a guest's charged form without the guest.", "r²SCAN": {"crystal's_gap": 1.88, "in_the_perfect_crystal": {"0/−1": 0.28}, "window": [0.12, 1.77], "at_the_core": {"+1/−1": 0.86}, "binding_eV_with_the_Fermi_level_at_the_window's_ends": [1.57, 0.26]}, "HSE06": {"crystal's_gap": 2.42, "in_the_perfect_crystal": {"+1/0": 0.25, "0/−1": 0.53}, "window": [0.4, 2.31], "at_the_core": {"+1/−1": 1.28}, "binding_eV_with_the_Fermi_level_at_the_window's_ends": [1.92, 0.28]}}, "by_place": {"about": "r²SCAN's binding at each unlike place that it relaxed, with the charge −1 there and in the perfect crystal.", "columns": ["x from the core's middle (Å)", "y", "the clean site's volume (% over the crystal's)", "nearest atoms", "binding (eV)"], "rows": [[-3.1, -0.6, 0.8, "4 Zn at 2.32–2.41 Å", 0.26], [-0.9, 2.8, 0.6, "4 Zn at 2.33–2.39 Å", 0.13], [0.6, -0.6, 8.6, "4 Zn at 2.30–2.48 Å", 0.1], [2.6, 2.4, 2.0, "4 Zn at 2.31–2.48 Å", 0.08], [-1.8, -3.9, 2.0, "4 Zn at 2.34–2.39 Å", 0.08], [3.9, -0.7, -2.4, "4 Zn at 2.37–2.39 Å", 0.04], [-10.2, 9.2, 0.2, "4 Zn at 2.36 Å", 0.01, "between the dislocations"]]}, "structures_in_r²SCAN": {"about": "Of the main states. Atoms are given in Å from the guest, with z along the line, and at the core y normal to {111}. The crystal's nearest neighbours are 2.45 Å apart. A Löwdin charge depends on its basis, and suits only a comparison of the two places.", "clean_core": {"period_ang": 4.01, "in_8.01_ang_of_line": {"rings_of_3_4_5_or_7_atoms": {}, "atoms_without_their_four_usual_neighbours": {"Se bonded to 3 Zn": 2, "Zn bonded to 3 Se": 2}}, "shortest_and_longest_bonds_ang": {"Zn–Se": [2.31, 2.59]}, "least_and_greatest_bond_angle_deg": [86, 135]}, "at_the_core": {"ang_from_the_core's_middle": 4.2, "clean_site's_Voronoi_volume_percent_over_the_crystal's": -2.4, "clean_site's_neighbours": {"Zn": 4}, "electron's_potential_energy_at_the_clean_site_over_the_far_atoms'_eV": 0.25, "nearest_atoms": "3 Zn + 1 Se at 2.38–2.50 Å", "ang_off_its_site": 1.12, "host_atoms_that_moved_over_0.3_bonds": 3, "Lowdin_charge_e": -0.85, "moment_added_to_the_cell_muB": 0.0, "charge_correction_eV": 0.08, "atoms": ["As 0.00 0.00 0.00", "Zn -2.10 1.09 0.23", "Zn -0.03 -2.36 0.49", "Zn 2.07 0.95 0.97", "Se 0.07 -0.03 -2.50", "Se 3.51 0.10 -0.86", "Zn 2.31 0.98 -2.77", "Se 1.22 -3.33 -1.35", "Se -3.43 0.20 -1.66", "Se -1.66 3.51 0.23", "Se -3.18 0.20 2.30", "Se -2.38 -3.15 0.29", "Zn 0.02 -2.44 -3.27", "Se 1.04 -3.05 2.63", "Zn -2.02 0.98 -3.58", "Se 1.94 3.36 1.75", "Zn 0.73 4.21 -0.15", "Zn 3.46 -2.35 -1.14"]}, "in_the_perfect_crystal": {"nearest_atoms": "4 Zn at 2.36 Å", "ang_off_its_site": 0.0, "host_atoms_that_moved_over_0.3_bonds": 0, "Lowdin_charge_e": -1.46, "moment_added_to_the_cell_muB": 0.0, "charge_correction_eV": 0.08, "atoms": ["As 0.00 0.00 0.00", "Zn -1.11 0.78 -1.92", "Zn -1.11 0.78 1.92", "Zn 2.22 0.78 0.00", "Zn 0.00 -2.36 0.00", "Se -0.01 0.01 -4.02", "Se -0.01 0.01 4.02", "Se 2.33 3.27 0.00", "Se 3.49 0.00 -2.00", "Se 3.49 0.00 2.00", "Se -1.17 3.28 -2.02", "Se -1.17 3.28 2.02", "Se -2.31 -3.29 0.00", "Se -3.48 0.01 -2.02", "Se 1.16 -3.29 -2.00", "Se -3.48 0.01 2.02", "Se 1.16 -3.29 2.00"]}}, "run_times": ["r²SCAN relaxation of the host alone in the dipole's cell, with a search for lower electronic states, in our DFT code (576 atoms): 44 s on one H100.", "a search of a defect's sites and shapes, with the learned potential PET-MAD, 2 runs (576 atoms): 252 to 306 s each on 16 vCPUs (AMD EPYC 9755).", "r²SCAN relaxation of the defect in the dipole's cell, with a search for lower electronic states, in our DFT code, 29 runs (576 atoms): 48 to 148 s each on one H100.", "relaxations with a learned potential, and not DFT, 9 runs (576 atoms): 5 to 15 s each on one shared H100.", "r²SCAN relaxation of the host after the guest has left, in the dipole's cell, with a search for lower electronic states, in our DFT code, 7 runs (576 atoms): 48 to 68 s each on one H100.", "HSE06 single point of the defect in the dipole's cell, with a search for lower electronic states, in our DFT code, 3 runs (576 atoms): 117 to 123 s each on one H100.", "HSE06 single point of the host alone in the dipole's cell, with a search for lower electronic states, in our DFT code (576 atoms): 98 s on one H100.", "r²SCAN relaxation of carriers that the clean core traps, in the dipole's cell, with a search for lower electronic states, in our DFT code, 8 runs (576 atoms): 47 to 140 s each on one H100.", "dielectric-dependent r²SCAN hybrid single point of the defect in the dipole's cell, with a search for lower electronic states, in our DFT code (576 atoms): 162 s on one H100.", "dielectric-dependent r²SCAN hybrid single point of the host alone in the dipole's cell, with a search for lower electronic states, in our DFT code (576 atoms): 144 s on one H100.", "r²SCAN relaxation of the host alone in the perfect supercell, with a search for lower electronic states, in our DFT code (576 atoms): 46 s on one H100.", "r²SCAN relaxation of the defect in the perfect supercell, with a search for lower electronic states, in our DFT code, 9 runs (576 atoms): 48 to 327 s each on one H100.", "HSE06 single point of the defect in the perfect supercell, with a search for lower electronic states, in our DFT code, 4 runs (576 atoms): 112 to 225 s each on one H100.", "HSE06 single point of the host alone in the perfect supercell, with a search for lower electronic states, in our DFT code (576 atoms): 96 s on one H100.", "dielectric-dependent r²SCAN hybrid single point of the defect in the perfect supercell, with a search for lower electronic states, in our DFT code (576 atoms): 162 s on one H100.", "dielectric-dependent r²SCAN hybrid single point of the host alone in the perfect supercell, with a search for lower electronic states, in our DFT code (576 atoms): 143 s on one H100."]}